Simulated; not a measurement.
{"formula": "K2LiAlP2", "space_group": "Ibam", "property": "Seebeck coefficient against doping and temperature", "of": {"carriers": "holes"}, "method": {"name": "Boltzmann equation at a constant relaxation time, on r²SCAN's bands with spin–orbit coupling", "program": "The DFT code and BoltzTraP2 26.3.1", "known_error": "In our only tests with gaps over 1 eV in r²SCAN, on three oxides and TiCoSb, whose gaps reach 2.2 eV, it fell short of all 14 measured coefficients, typically by a third."}, "notes": ["BoltzTraP2 interpolated the bands from 244 k-points that symmetry leaves distinct, and misses further points near the edges by about 2 meV.", "Each mass is that of one parabolic band with as many holes and the same conductivity or Seebeck coefficient.", "While one sign of carrier conducts, the coefficient depends on how the relaxation time changes with energy, and not on its length. The second set of values has scattering in proportion to the density of states, which in doped crystals missed measurements by more, nearly always falling short, and sometimes had the wrong sign.", "The highest power factor is sought among the dopings of 10¹⁷ to 10²¹ per cm³ that give the coefficient the carriers' own sign, and leave the Fermi level within 0.5 eV of the gap.", "Doping only moves the Fermi level in the static crystal's bands, which is crude at 10²¹ per cm³. Phonon drag and polarons are left out, and whether the crystal can be so doped or so heated isn't calculated.", "The remaining notes are on the crystal's structure and ground state.", "The gap in r²SCAN is typically 20 to 30% too narrow, by our tests."], "caution": "Some of these results are doubtful; see the notes after them.", "structure": {"cell": {"a": 6.145, "b": 14.741, "c": 6.092}, "sites": [["K", "8j", 0.2265, 0.1741, 0], ["Li", "4a", 0, 0, 0.25], ["Al", "4b", 0.5, 0, 0.25], ["P", "8j", 0.2207, 0.4114, 0]], "relaxed_in": "r²SCAN", "starting_structure": "a calculated one from the Materials Project"}, "values": {"net_doping_per_cm3": [1e+18, 1e+19, 1e+20, 1e+21], "seebeck_coefficient_microvolt_per_K": {"300 K": [617, 419, 221, 50], "600 K": [682, 484, 286, 106], "900 K": [729, 531, 334, 149]}, "seebeck_coefficient_with_scattering_by_density_of_states_microvolt_per_K": {"300 K": [612, 414, 219, 25], "600 K": [662, 464, 264, 52], "900 K": [689, 490, 291, 88]}, "seebeck_coefficient_by_axis_microvolt_per_K": {"a": {"300 K": [627, 428, 230, 52], "600 K": [688, 489, 291, 100], "900 K": [729, 531, 333, 144]}, "b": {"300 K": [602, 405, 213, 86], "600 K": [714, 516, 323, 167], "900 K": [782, 584, 388, 204]}, "c": {"300 K": [610, 412, 214, 47], "600 K": [676, 478, 280, 109], "900 K": [727, 528, 331, 150]}}, "conductivity_over_relaxation_time_1e18_per_ohm_m_s": {"300 K": [0.017, 0.17, 1.7, 17], "600 K": [0.016, 0.16, 1.6, 15], "900 K": [0.014, 0.14, 1.4, 13]}, "conductivity_over_relaxation_time_by_axis_1e18_per_ohm_m_s": {"a": {"300 K": [0.021, 0.21, 2.2, 26], "600 K": [0.022, 0.22, 2.2, 22], "900 K": [0.02, 0.2, 2.0, 17]}, "b": {"300 K": [0.00092, 0.0091, 0.087, 1.0], "600 K": [0.00094, 0.0094, 0.095, 1.1], "900 K": [0.001, 0.01, 0.1, 1.1]}, "c": {"300 K": [0.028, 0.28, 2.8, 25], "600 K": [0.026, 0.26, 2.6, 23], "900 K": [0.022, 0.22, 2.2, 19]}}, "fermi_level_below_the_valence_band_top_eV": {"300 K": [-0.13, -0.07, 0.0, 0.15], "600 K": [-0.3, -0.18, -0.06, 0.13], "900 K": [-0.49, -0.32, -0.13, 0.09]}, "conductivity_mass_in_electron_masses": {"300 K": [1.7, 1.7, 1.7, 1.7], "600 K": [1.7, 1.7, 1.7, 1.9], "900 K": [1.9, 1.9, 2.0, 2.2]}, "seebeck_mass_in_electron_masses": {"300 K": [2.6, 2.6, 2.5, 1.7], "600 K": [2.2, 2.2, 2.1, 1.9], "900 K": [2.1, 2.1, 2.1, 2.0]}, "highest_power_factor_over_relaxation_time_1e10_W_per_m_K2_s": {"300 K": 8.9, "600 K": 19, "900 K": 28}, "doping_at_that_power_factor_per_cm3": {"300 K": 2e+20, "600 K": 4e+20, "900 K": 8e+20}, "seebeck_coefficient_at_that_power_factor_microvolt_per_K": {"300 K": 166, "600 K": 162, "900 K": 165}, "gap_of_these_bands_eV": 2.28}, "ground_state": {"method": "r²SCAN", "program": "dft", "energy_above_hull_meV_per_atom": 0, "magnetic_order": "none"}, "notes_on_the_results": {"notes": ["The bands have a gap of 2.28 eV, against a gap of 2.28 eV without spin–orbit coupling.", "Within 0.3 eV of their top, the valence bands have maxima at the zone-boundary point k = (0.5, 0.5, 0) (one valley), at a point near k = (0, 0.01, 0.37) (2 valleys, 0.21 eV lower), at the zone-boundary point k = (0, 1, 0) (one valley, 0.22 eV lower) and at the zone-boundary point k = (0, 1, 0) (one valley, 0.25 eV lower). Here k is in the reciprocal axes of the conventional cell. Valleys with a barrier of under 15 meV between them count as one.", "The values without an axis are for grains of all orientations side by side. It can conduct under 5% as well along b as it does at best, so the coefficient there is of little use."]}, "run_times": {"this_property": ["r²SCAN+SOC single point with band energies, 3 runs (12 atoms, 32 k-points): from 13 s (bands at 32 k-points) to 36 s (bands at 183 k-points) on 16 vCPUs (AMD EPYC), summing to 71 s.", "BoltzTraP2, band interpolation and Boltzmann transport (12 atoms, 11 bands, 244 irreducible k-points): 6 s on 4 vCPUs (AMD EPYC).", "BoltzTraP2, band interpolation and search for valleys (12 atoms, 11 bands, 244 irreducible k-points): 3 s on 4 vCPUs (AMD EPYC).", "Together these used 20 vCPU-minutes."]}}